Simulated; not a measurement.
{"material": "amorphous Ti₈₄Zr₁₆ oxide", "nominal_atomic_percent": {"O": 66.67, "Ti": 28.0, "Zr": 5.33}, "how_its_cells_were_made": "The learned potential PET-MAD-S 1.6 cooled 6 melts of about 100 atoms (starting temperature 2900 to 3200 K) at 64 to 71 K/ps, with its pressure corrected to DFT's, to 45% of their starting temperature, and then to 300 K in a few ps. VASP, in r²SCAN+rVV10 without spin, then relaxed each glass's atoms and volume at 0 K. Springs kept the hot anions from pairing. So fast a quench leaves more disorder than a real glass has, and the composition may really crystallise or unmix.", "cell": "Number 2 of 6. One cell's values scatter about the glass's.", "atoms_in_the_cell": {"O": 68, "Ti": 28, "Zr": 6}, "structure": {"method": "A learned potential's quench, last relaxed in r²SCAN+rVV10 by our DFT code.", "cubic_cell_side_angstrom": 10.38, "positions_angstrom": {"O": [[8.22, 2.3, 1.63], [2.66, 6.18, 2.63], [4.06, 0.66, 1.94], [6.95, 0.01, 8.44], [5.17, 5.62, 3.66], [5.99, 7.73, 8.31], [2.68, 3.16, 2.97], [6.32, 2.59, 7.75], [4.01, 1.68, 4.67], [4.86, 9.94, 6.61], [9.41, 0.49, 6.41], [5.71, 6.71, 0.11], [7.61, 4.35, 0.23], [8.73, 0.25, 3.74], [0.92, 7.86, 10.04], [3.24, 2.97, 7.06], [2.51, 7.31, 4.97], [1.45, 8.37, 7.48], [10.21, 4.01, 9.3], [2.02, 4.3, 0.74], [7.06, 9.97, 1.09], [9.51, 8.06, 6.62], [3.23, 2.56, 10.0], [2.19, 4.49, 8.74], [4.96, 7.91, 4.69], [3.57, 8.53, 8.62], [6.1, 2.69, 3.05], [7.88, 5.47, 3.27], [5.02, 4.82, 8.69], [1.37, 0.41, 2.16], [9.7, 6.35, 8.81], [2.33, 0.06, 10.21], [4.02, 0.68, 8.48], [0.71, 3.47, 6.31], [6.19, 7.75, 2.55], [5.48, 3.54, 5.68], [3.75, 8.37, 2.01], [3.58, 6.22, 7.16], [0.23, 2.27, 0.65], [0.22, 5.83, 3.78], [4.82, 4.36, 1.32], [0.76, 8.2, 2.13], [6.04, 6.01, 6.0], [0.97, 1.41, 4.44], [8.39, 8.5, 9.33], [5.7, 2.08, 0.19], [0.11, 5.55, 1.34], [8.51, 2.76, 4.39], [0.23, 9.91, 9.06], [5.0, 9.7, 10.36], [7.24, 8.59, 5.4], [6.76, 1.01, 5.72], [9.59, 10.25, 1.02], [3.29, 6.22, 10.25], [0.04, 3.49, 2.99], [3.14, 4.79, 5.11], [8.51, 1.59, 9.37], [8.47, 7.06, 1.04], [8.81, 5.2, 5.77], [6.01, 10.35, 3.46], [2.04, 0.36, 6.58], [7.68, 5.15, 8.06], [0.47, 8.76, 4.62], [0.78, 5.83, 6.82], [8.63, 7.77, 3.77], [8.86, 2.97, 7.23], [2.97, 9.69, 4.03], [1.09, 1.7, 8.29]], "Ti": [[8.17, 10.18, 10.15], [8.99, 3.02, 0.02], [7.87, 1.54, 7.44], [9.19, 4.55, 4.11], [5.73, 9.49, 5.1], [0.87, 9.57, 0.62], [1.36, 2.79, 9.64], [4.22, 6.34, 5.43], [6.47, 3.21, 1.26], [9.52, 4.78, 7.35], [2.65, 0.97, 3.5], [0.95, 7.49, 6.0], [6.16, 4.51, 7.2], [6.86, 6.96, 4.12], [4.37, 6.92, 8.78], [5.41, 9.51, 1.9], [9.65, 6.97, 2.36], [9.14, 9.19, 5.06], [2.26, 4.42, 6.76], [7.3, 1.52, 4.03], [1.48, 4.64, 2.55], [5.34, 9.52, 8.44], [3.81, 4.31, 10.07], [0.6, 1.53, 6.32], [4.09, 0.94, 0.12], [10.07, 8.25, 8.45], [2.17, 10.06, 8.25], [2.27, 8.13, 3.28]], "Zr": [[1.05, 5.84, 9.99], [4.59, 6.49, 1.82], [4.44, 3.62, 3.86], [4.69, 1.74, 6.65], [7.56, 6.55, 9.71], [10.07, 1.48, 2.64]]}}, "density": {"method": "The volume that VASP's r²SCAN+rVV10 gave after the learned potential's quench.", "known_error": "It was 4% from the measured density (root mean square) in 45 oxide glasses and dense films.", "g_per_cm3": 4.42}, "thermal_conductivity": {"method": "Calculated by the harmonic theory of Allen and Feldman, in r²SCAN+rVV10 without spin, by our plane-wave PAW DFT code. That relaxed the cell's atoms again at its volume, to 0.003 eV/Å, and found its force constants by perturbation theory, at 500 eV and Γ. They were interpolated to 4×4×4 wavevectors, with the long-ranged forces of the Born charges. A mode's diffusivity sums its couplings to the others by the heat flux, and we gave that sum's delta function a Gaussian's standard deviation of 1.2 meV, which is four spacings of the lower half of the modes. The modes have Bose–Einstein statistics, and the structure is frozen at every temperature. Anharmonicity, the long free paths of sound waves, any electrons' heat and a film's interfaces are left out.", "known_error": "It usually reads low, and it failed its check on films. For about 55 bulk oxide glasses at room temperature, it gave a median 0.8 of the measured value, and 0.65 to 1.1 for eight in ten. About a quarter of those were measured as diffusivities, which we multiplied by our own heat capacities. For 19 oxide and nitride films the median was 0.8 too, but that range was 0.5 to 1.6, and it predicted the changes between one laboratory's films no better than assuming none. In–Zn and In–Ga–Zn oxides read 0.45 to 0.75, and no oxide of Hf or Zr could be checked. Other temperatures are nearly unchecked, and the cold values can be much lower still, as Si₃N₄'s was at 100 K.", "cautions": ["Some of these results are doubtful; see the notes after them."], "at_300_k_w_per_m_k": 1.28, "along_x_y_and_z_at_300_k_w_per_m_k": [1.33, 1.32, 1.2], "by_temperature_w_per_m_k": {"100 K": 0.57, "150 K": 0.844, "200 K": 1.04, "250 K": 1.18, "300 K": 1.28, "400 K": 1.41, "500 K": 1.48, "600 K": 1.52}, "notes_on_the_results": {"cautions": ["In this cell, some interpolated modes away from Γ are imaginary, and are left out."]}}, "dielectric_response": {"method": "Perturbation theory in r²SCAN+rVV10 by our DFT code, on a shifted 2×2×2 mesh, with the ions' part from the harmonic modes at Γ. One soft mode can dominate that part in a cell.", "known_error": "These weren't themselves checked against measurements. In 356 oxide cells both constants were a median 2% above those of a method in VASP, whose static constant erred by about 25% against measured oxides. That one was 1.6 to 1.8 times too high for five of nine films with much La or Zr, and only 0.4 to 0.6 of the four highest measured constants, those of Nb₂O₅, SrTa₂O₆, LaLuO₃ and a bismuth borate.", "electronic_dielectric_constant": 5.82, "static_dielectric_constant": 38.4, "mean_born_charges_e": {"O": -2.7, "Ti": 5.37, "Zr": 5.6}}, "run_times": ["r²SCAN+rVV10 relaxation, perturbation theory with a field and Allen–Feldman sums in our DFT code (102 atoms): 515 s on 16 vCPUs (AMD EPYC)."]}